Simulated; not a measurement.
{"property": "core-level binding energies and their shifts (XPS)", "surface": "Si(100)-(2×1), with one Cl on each dimer atom", "species": "SiH2 (silylene), after a reaction on the surface. It has become ClH2Si (with Cl from the slab, bonded to the surface's Si). Within the slab 1 Si–Cl bond opened.", "structure_from": "r²SCAN+rVV10 in our DFT code relaxed it, after a search with a learned potential. That search was for the whole adsorbate and met this product on the way, so other products may lie lower, and the barrier to it wasn't calculated. In that functional it lies at -2.97 eV from the clean slab and the free adsorbate.", "series": ["Core levels of the products of the adsorption of SiHx on Si(100)-(2×1), with one Cl on each dimer atom, changing the number of H", "Core levels of the products of the adsorption of SiH2 on Si(100), changing how the surface is ended"], "slab": "The slab was cut from the bulk crystal, with 7 atomic layers and an H-capped back. The lowest 2 layers and their H are held. Here its cell has 57 Si, 18 H and 8 Cl in all, on 1.18 nm², which makes 0.85 of the added species per nm².", "definition": "A binding energy is the energy that takes one electron out of that atom's core shell, with the other electrons relaxed and the nuclei held, as in the main line of an X-ray photoelectron spectrum (XPS). It counts from the clean face's vacuum level, with the substrate's own lines held where they are on the clean face, as spectra are aligned in practice. A measured spectrum counts from the sample's Fermi level, and so lies several eV lower, so it's the distances between the lines here, the substrate's included, that compare with one. A shift is this line less the other, so that a positive one is a higher binding energy. Its initial-state part is the change in the depth of the shell's Kohn–Sham level without a hole, and its final-state part is the rest, which is negative where the hole is better screened. Satellites, multiplets and vibrations are left out.", "method": "Plane-wave PAW DFT in VASP 6.6.1, in r²SCAN, HSE06 and PBEsol, all on that one structure, with a cutoff of 450 eV, real-space projectors, Gaussian smearing of 0.05 eV, a shifted 2×2 mesh, and the Coulomb kernel cut off across the vacuum. The PAW files are Si_GW, H and Cl_GW. Each energy is the difference of two self-consistent total energies, with and without the hole (ΔSCF). The hole is spherical and has no spin, and the rest of the core is frozen. The runs have no spin. The electron leaves the slab. Our own classical correction turns the thin slab, with a hole in every cell, into a thick solid with one hole. It treats the hole as a charge in a layered dielectric (after Komsa and Pasquarello, Phys. Rev. Lett. 110, 095505, 2013), whose permittivity is the slab's own answer to a field in r²SCAN. With a hole the bands' fillings are held, with few or no empty bands, so VASP's warnings of too few bands and of their order are expected. The energy is minimised until a step gains under 3 meV, or for at most 16 steps (twice, if those still gain over 30), in PBEsol from the ground state's orbitals, and then in each other functional from the last one's. That aims at the state which grows out of the ground state, though where the hole pulls an empty level down, electrons can drift into it. HSE06 took one point of that mesh, plus r²SCAN's change from there to the whole mesh. Charges are Bader's, from critic2, and count the hole's own. They're only a rough guide to a shift, since a hole makes its atom's basin swell, and the border between two atoms of one element moves easily. So a species' gain of Bader electrons overstates what the hole draws from the slab, most of all where its atom is bonded to the surface. A bond here is a distance within about 0.4 Å of the sum of two covalent radii. For H that is 0.3 Å, so a line's fragment may be named without an H that bridges to the surface.", "scale": "The calculation gives only differences, so each functional is made to match one measured line of each element, which no shift depends on: Si 2p3/2 at 107.1 eV in SiH4 gas (our estimate from the 107.3 eV that Ozaki et al., 2016 give for Si 2p, which we take for the doublet's centre); Cl 2p3/2 at 207.39 eV in HCl gas (as given by Beach, 1985).", "known_errors": "Our lab check was on bare and ended faces of Si, Ge, diamond and SiC, small organic molecules on Si and Ge, and bare III–V faces. r²SCAN missed 31 measured shifts between two lines of one element in one sample by 0.12 eV on average, or 25% of their mean size (HSE06 by 0.12 eV and PBEsol by 0.14 eV), and by 0.6 at most, and had the right sign in 24 of the 25 of 0.2 eV or more. It missed 6 distances between lines of unlike elements by 0.17 eV on average, or 0.06% (HSE06 by 0.16 eV and PBEsol by 0.24 eV), and by 0.3 at most. In a change of those from one species or surface to another it missed by 0.23 eV, or 25% of the changes' mean size. That met our own marks. It had no case like this one, with such a species on this sort of substrate, so these values' errors may be larger. On the molecules by which we chose the PAW files, r²SCAN's shifts differed on average from those of all-electron PySCF, whose whole core relaxes, by 0.18 eV for Si (7%; 6 molecules; 0.11 eV in the final-state part alone) and 0.09 eV for Cl (3%; 7 molecules; 0.03 eV in the final-state part alone). In tests on a few insulators and semiconductors, a line moved by 0.03 eV on average and 0.16 at most with the holes twice as far apart, at the same coverage (21 holes, in PBEsol); by 0.03 eV on average and 0.10 at most with a thicker slab (9 holes, in PBEsol); by 0.01 eV on average and 0.08 at most with a finer k-mesh (15 holes, in PBEsol); by 0.03 eV on average and 0.13 at most with a cutoff of 600 eV and exact projectors (9 holes, in r²SCAN). No shift of a surface species from a free molecule was checked against measurements, and such a one also has the error of the face's vacuum level. The lines are for this coverage, and include the field of the species in the other cells. In three PBEsol tests outside metals, a quarter of the coverage moved a line by 0.14 to 0.37 eV, or 14 to 27% of the species' change to the vacuum level. A line also depends on its structure: bonds 0.02 Å shorter moved one molecule's Hf 4f by 0.22 eV.", "substrate": {"about": "Its own lines are of a hole on one atom near the clean slab's middle, which is only 6 Å under its outermost atoms, moved by their initial-state shifts to the mean of that element's atoms there.", "binding_energy_eV": {"Si 2p3/2": {"r²SCAN": 104.93, "HSE06": 105.07, "PBEsol": 105.01}}, "standard_deviation_of_those_atoms'_levels_in_r²SCAN_eV": {"Si": 0.14}, "electronic_permittivity_in_the_slab's_middle_in_r²SCAN": 11.1, "change_of_the_vacuum_level_from_the_clean_face's_in_r²SCAN_eV": -0.03}, "lines": [{"line": "Si 2p3/2", "atom": "Si1", "which_is": "Si in SiH2, bonded to 2 H, and to Cl and Si of the surface", "atoms_like_it_with_itself": 1, "bond_lengths_ang": {"H": [1.48, 1.48], "surface Cl": [2.05], "surface Si": [2.37]}, "height_over_the_clean_face's_outermost_heavy_atom_ang": 0.3, "binding_energy_eV": {"r²SCAN": 106.17, "HSE06": 106.25, "PBEsol": 106.09}, "shifts": [{"from": "the substrate's own line", "eV": {"r²SCAN": 1.24, "HSE06": 1.18, "PBEsol": 1.08}, "initial-state_part_in_r²SCAN_eV": 0.17, "final-state_part_in_r²SCAN_eV": 1.07}, {"from": "free SiH2's Si bonded to 2 H", "eV": {"r²SCAN": -2.12, "HSE06": -2.06, "PBEsol": -2.33}, "initial-state_part_in_r²SCAN_eV": 0.86, "final-state_part_in_r²SCAN_eV": -2.98}], "in_r²SCAN": {"bader_charge_without_and_with_the_hole_e": [2.16, 1.04], "species'_gain_of_bader_electrons_with_the_hole": 1.3, "correction_for_the_hole's_images_already_included_eV": 2.78}}, {"line": "Si 2p3/2", "atom": "Si2", "which_is": "surface Si bonded to 3 Si, and to Si of the species", "atoms_like_it_with_itself": 1, "bond_lengths_ang": {"Si": [2.37, 2.37, 2.43], "species Si": [2.37]}, "height_over_the_clean_face's_outermost_heavy_atom_ang": -1.9, "binding_energy_eV": {"r²SCAN": 104.94, "HSE06": 105.09, "PBEsol": 105.03}, "shifts": [{"from": "the substrate's own line", "eV": {"r²SCAN": 0.01, "HSE06": 0.02, "PBEsol": 0.02}, "initial-state_part_in_r²SCAN_eV": -0.09, "final-state_part_in_r²SCAN_eV": 0.1}], "in_r²SCAN": {"bader_charge_without_and_with_the_hole_e": [-0.04, -1.42], "correction_for_the_hole's_images_already_included_eV": 2.52}}, {"line": "Cl 2p3/2", "atom": "Cl3", "which_is": "surface Cl bonded to Si of the species", "atoms_like_it_with_itself": 1, "bond_lengths_ang": {"species Si": [2.05]}, "height_over_the_clean_face's_outermost_heavy_atom_ang": 1.7, "binding_energy_eV": {"r²SCAN": 204.8, "HSE06": 204.8, "PBEsol": 204.75}, "in_r²SCAN": {"bader_charge_without_and_with_the_hole_e": [-0.75, 0.02], "correction_for_the_hole's_images_already_included_eV": 3.02}}], "agreement_of_the_functionals": {"shifts_whose_sign_they_agree_on": 2, "shifts_whose_sign_they_disagree_on": 0, "other_shifts_within_0.1_eV_of_zero_in_one_or_more": 1, "their_mean_span": "0.15 eV, or 13% of the shifts' mean size"}, "clean_face's_top_atoms'_binding_energies_in_r²SCAN_eV": ["Cl bonded to Si, 0.0 Å deep: 204.56", "Si bonded to Cl and 3 Si, 1.9 Å deep: 105.80", "Si bonded to 4 Si, 3.2 Å deep: 104.85"], "structure": {"about": "In Å, with z along the outward normal. The atoms with lines are numbered, and the rest of the species and the slab's nearest atoms follow.", "cell_ang": [[10.872, 0.0, 0.0], [0.0, 10.872, 0.0], [0.0, 0.0, 23.0]], "atoms": ["Si1 0.00 0.00 0.00", "Si2 0.83 -0.59 -2.14", "Cl3 0.55 -1.38 1.41", "H -1.48 0.01 -0.09", "H 0.50 1.33 0.42", "Si 1.75 1.19 -3.41", "Si -0.93 -1.50 -3.42", "Si 2.55 -2.29 -2.22", "Cl -2.43 2.77 -0.27", "Cl 3.11 2.63 -0.28", "Cl -2.41 -2.87 -0.29", "Cl 3.21 -2.91 -0.36", "Si 0.33 -2.80 -4.92", "Si 3.04 -0.07 -4.91"]}, "run_times": ["the ground state of a slab in VASP, in PBEsol and then r²SCAN, with its answer to a field (83 atoms): 573 s on 16 vCPUs (AMD EPYC).", "the ground state of a slab in VASP, in PBEsol and then r²SCAN and then HSE06 (83 atoms): 553 s on 16 vCPUs (AMD EPYC).", "a core hole of a slab in VASP, in PBEsol and then r²SCAN, 3 runs (83 atoms): 208 to 302 s each on 16 vCPUs (AMD EPYC, Intel Xeon).", "a core hole of a slab in VASP, in PBEsol and then r²SCAN and then HSE06, 3 runs (83 atoms): 364 to 439 s each on 16 vCPUs (AMD EPYC, Intel Xeon)."]}